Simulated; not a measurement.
{"formula": "MnSnO3", "space_group": "R-3", "property": "magnetocrystalline anisotropy and orbital moments", "method": {"name": "r²SCAN with spin–orbit coupling, in the projected form, by second variation", "program": "dft", "known_error": "On insulators with first-row d³ or high-spin d⁵ ions in our tests, it missed the measured anisotropy by up to 0.35 meV per magnetic atom. On eight of those in the DFT code, second variation missed by up to 0.13 meV, which was half of that crystal's measured value, and gave the wrong sign for one with a tiny anisotropy. r²SCAN has no unique form for spins that can tilt. On 60 random magnets with small cells, in the DFT code but with older PAW data and coarser k-meshes, the spin–orbit part in its multicollinear form, which we trust less, differed from the projected form's by a median of 21%, and had the other sign for 6. In the projected form, second variation came within 10% of self-consistent runs for 56 of the 58 of those that had both."}, "notes": ["Spin–orbit coupling is added to the collinear state by second variation. In r²SCAN the spin moments within atomic spheres are Mn ±4.18 μB. This calculation leaves out the U, so its moments and gap differ from the ground state's. Without spin–orbit coupling, and on a rough k-mesh, the gap is about 1.1 eV.", "The anisotropy is for 0 K, and includes the dipolar energy.", "The remaining notes are on the crystal's structure and ground state.", "In our tests on oxides of divalent Mn or Ni, the gap in r²SCAN with a U was mostly too narrow, by up to 1.8 eV.", "r²SCAN+U can choose the wrong magnetic order, or give one to a crystal that really has none."], "caution": "Some of these results are doubtful; see the notes after them.", "values": {"anisotropy_constant_MJ_per_m3": -0.0021, "anisotropy_energy_meV_per_magnetic_atom": -0.0008, "easy_plane_at_right_angles_to": "c", "direction_is_clear_of_the_known_error": false}, "structure": {"cell": {"a": 5.377, "c": 14.504}, "sites": [["Mn", "6c", 0, 0, 0.137], ["Sn", "6c", 0, 0, 0.3486], ["O", "18f", 0.0174, 0.3088, 0.254]], "relaxed_in": "r²SCAN+U (U = 1.7 eV on Mn)", "starting_structure": "a measured one from the Crystallography Open Database"}, "ground_state": {"method": "r²SCAN+U", "program": "dft", "energy_above_hull_meV_per_atom": 1, "magnetic_order": "antiferromagnetic"}, "notes_on_the_results": {"notes": ["In the calculated order, spins are opposed in all of the Mn–Mn pairs at 3.22 Å and in all at 3.97 Å. The real crystal's pattern can be another.", "The spins come out lying in the plane at right angles to c. Along c they cost 0.0008 meV per magnetic atom more, so K = −0.0021 MJ/m³. K is less than semilocal functionals usually miss by in an insulator, so which direction is easier isn't settled.", "In meV per magnetic atom, the energy along a less that along c is made of −0.0255 from spin–orbit coupling in second variation and +0.0247 from the dipolar fields between the atoms (without a sample's shape). Half the change in each element's spin–orbit energy is Mn −0.0120, Sn −0.0127, O −0.0011. That splits what two elements cause together equally between them, and would add up to the first part if second order were exact.", "Orbital moments projected on orthogonalised (Löwdin) atomic orbitals are all under 0.002 μB.", "The dipolar part is summed over the spin density of the run without spin–orbit coupling. It leaves out each atom's field on itself, taking an atom to be all the points that lie nearest to it. With touching spheres as the atoms, it would be +0.0299 meV per magnetic atom, in place of +0.0247.", "In its projected form, r²SCAN sees the spin density only along the direction that is being tested, so a tilt of the spins away from that direction has no exchange field.", "The finest k-mesh has 784 points, with a smearing of 0.05 eV. The directions are compared by their free energies at that smearing. The PAW data and the cutoff, of 594 eV, are the defaults of the DFT code."]}, "run_times": {"this_property": ["r²SCAN single point (10 atoms, 98 k-points, spin-polarised): 13 s on 4 vCPUs (Intel Xeon).", "NumPy and SciPy, dipolar sum over the spin density: 6 s on 4 vCPUs (Intel Xeon).", "r²SCAN single point with force-theorem magnetic anisotropy, continued from the converged state, 2 runs (10 atoms, 98 k-points, spin-polarised): 25 s and 91 s (784-point k-mesh for the non-self-consistent bands) on 4 vCPUs (Intel Xeon).", "Together these used 9.0 vCPU-minutes."]}}